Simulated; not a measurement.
{"material": "amorphous Si₂N₂O", "defect": "interstitial F", "method": "These results are calculated by density functional theory, in the hybrid HSE06 unless a key names another functional. The film is modelled by 6 periodic cells, with no surface, which were chosen from 32 for a low energy, a wide gap and few dangling bonds. First the learned potential PET-MAD-S 1.6 quenched 1 from the melt at about 60 K/ps, with springs to keep hot anions from pairing; learned NEP potentials quenched 5 from the melt at about 4 K/ps and a chosen density, with springs against gas molecules, and the learned PET-MAD-S 1.6 annealed those. r²SCAN then aged each by keeping whichever of over 100 local disturbances lowered it, and r²SCAN+rVV10 relaxed it to zero stress. Plain r²SCAN then relaxed its atoms once more. Each site is a random hollow of a cell. The film only relaxes about the defect, and isn't melted or annealed with it, so an impurity that was there during growth may be bonded otherwise. The search can move the defect by a bond or more, and to another place at each charge. Our plane-wave PAW DFT code relaxed each charge at fixed volume and spin, first in r²SCAN (500 eV) from distorted starts and from the neighbouring charges' structures, and then in HSE06 (450 eV) from the best of those, at the k-point (¼, ¼, ¼), with Γ too for the band edges. Spin–orbit coupling and zero-point motion are left out. Charged cells have Kumagai and Oba's correction, and vertical levels that of Gake et al., both in our own code, with the film's dielectric constants from perturbation theory in r²SCAN, at Γ in one to three of its cells.", "known_error": "In our tests, mostly on vacancies, H and main-group guests in oxides and nitrides, a site's thermodynamic level in HSE06 moved by 0.05 eV in VASP at the same structures (root mean square), by 0.2 in a cell four times as large, and by 0.2 with 60% more starts, which moved a mean of six sites by 0.1. Most hardly moved, and a few by 1 eV or more. Those starts moved HSE06's vertical levels by 0.4 eV, and formation energies in both HSE06 and r²SCAN by 0.2, apart from two sites in Si₃N₄. Where we compared them, HSE06's gaps of such cells lay from about 1.5 eV under measured ones (SiO₂ and AlN) to about 1 over (Nb₂O₅), so whether a level near an edge is in a real film's gap isn't settled.", "check_against_measurements": "We found no measured level of an identified defect in an amorphous nitride. In HSE06, eleven vertical levels in amorphous oxides were 0.9 eV from measured absorption, photoemission and detrapping energies (root mean square), which misses our bar of 0.6, though an absorption also has the attraction that these leave out. The error in a change was 1.2 eV, against 2.1 for predicting none. HSE06's thermodynamic levels in two silicate glasses failed against redox potentials in melts: under 80% of pairs were in order, and changes were worse than predicting none. A melt compensates each charge and these cells don't, and the errors follow the defect's charge, by about 1 eV for each unit.", "definitions": "A level is the Fermi level at which two relaxed charges are equal in energy, whatever barrier lies between them. A vertical level keeps the atoms of its first charge, and has no attraction between electron and hole. Each method's edges are its own highest filled and lowest empty levels of the same cell with nothing added. They can be tail states, and they and the film's own traps can lie on the miscoordinated atoms that a fast quench leaves. U is the level at which a charge gains an electron less that at which it loses one. It is given only at sites where every carrier is on or beside the defect, so its mean needn't be the difference of the mean levels. A carrier counts as spread if under about half of it lies in a sphere of 15 atoms' volume. So small a cell can't hold a shallow, hydrogen-like state. A state with no unpaired electron is spin-restricted. Each method has its own state of each charge, which is the lowest that it found, except that one with a spread carrier has to be 0.7 eV lower to count, and one with a carrier trapped elsewhere 0.5 eV. Charges that weren't tried can be lower, as the film itself can trap further carriers. A bond is any contact within 0.45 Å of the covalent radii's sum that no third atom bridges at over 80°. Formation energies have the Fermi level at the method's own valence edge, and exchange atoms with F₂ molecules. They leave out what the glass itself gained, where undoing the defect shows a gain. An atom's spin or share is that in its Voronoi cell.", "charges_tried": ["0", "−1"], "site": "4 of 6", "place_angstrom": [1.28, 10.1, 5.32], "the_host_cells_atoms_by_number_of_bonds_in_r2scan": {"N": {"2": 1, "3": 42, "4": 1}, "O": {"2": 21, "3": 1}, "Si": {"4": 43, "5": 1}}, "structure_before_relaxing_made_from_the_r2scan_host": {"lattice_angstrom": [[10.914, -0.054, 0.13], [-0.053, 10.966, 0.241], [0.13, 0.241, 10.804]], "positions_angstrom": {"N1": [7.07, 7.89, 7.65], "N2": [8.35, 8.56, 3.06], "N3": [9.15, 5.31, 3.82], "N4": [4.66, 2.95, 1.29], "N5": [0.16, 7.31, 9.92], "N6": [0.18, 7.77, 3.77], "N7": [9.4, 1.36, 2.13], "N8": [4.72, 7.59, 9.45], "N9": [7.15, 4.11, 5.3], "N10": [1.96, 6.48, 0.44], "N11": [10.13, 6.5, 1.86], "N12": [2.48, 6.41, 8.42], "N13": [0.32, 10.53, 9.38], "N14": [7.04, 9.57, 5.29], "N15": [10.69, 0.41, 7.08], "N16": [4.58, 2.88, 9.33], "N17": [0.65, 8.8, 1.21], "N18": [1.11, 5.06, 3.79], "N19": [4.57, 0.67, 7.57], "N20": [6.7, 1.43, 5.86], "N21": [6.26, 9.37, 9.93], "N22": [10.74, 10.15, 3.73], "N23": [9.74, 8.45, 8.15], "N24": [2.72, 9.41, 2.91], "N25": [6.81, 4.29, 10.28], "N26": [9.08, 0.67, 4.9], "N27": [0.22, 2.04, 4.36], "N28": [8.83, 8.58, 10.92], "N29": [4.14, 2.86, 6.56], "N30": [2.09, 1.67, 8.58], "N31": [4.63, 4.91, 4.65], "N32": [6.81, 4.12, 2.55], "N33": [9.22, 5.74, 6.67], "N34": [9.28, 2.9, 6.58], "N35": [4.42, 7.42, 1.33], "N36": [1.86, 0.17, 0.3], "N37": [9.03, 4.03, 0.93], "N38": [4.16, 11.0, 5.42], "N39": [3.83, 0.69, 2.48], "N40": [4.1, 5.25, 10.42], "N41": [7.07, 0.14, 3.15], "N42": [5.15, 9.08, 3.41], "N43": [2.75, 3.19, 3.56], "N44": [4.99, 5.14, 7.8], "O45": [4.12, 9.87, 0.55], "O46": [9.26, 8.27, 5.68], "O47": [2.71, 5.19, 6.16], "O48": [7.08, 1.91, 0.96], "O49": [8.5, 10.62, 9.13], "O50": [2.2, 10.32, 7.25], "O51": [0.53, 4.55, 7.42], "O52": [0.39, 3.21, 2.02], "O53": [0.66, 7.03, 6.59], "O54": [3.16, 6.91, 3.8], "O55": [2.4, 3.08, 10.89], "O56": [7.64, 10.5, 0.95], "O57": [7.62, 6.35, 1.67], "O58": [9.33, 3.99, 8.99], "O59": [6.92, 3.19, 7.84], "O60": [5.27, 2.46, 3.88], "O61": [7.24, 6.82, 5.12], "O62": [8.61, 6.26, 9.69], "O63": [4.64, 9.01, 7.33], "O64": [10.91, 2.27, 10.65], "O65": [2.31, 8.95, 9.78], "O66": [3.49, 5.1, 2.18], "Si67": [10.14, 1.57, 5.9], "Si68": [4.92, 8.69, 10.79], "Si69": [10.18, 0.81, 3.57], "Si70": [3.12, 10.66, 1.51], "Si71": [9.83, 4.28, 7.47], "Si72": [10.1, 2.67, 1.21], "Si73": [4.06, 10.4, 3.85], "Si74": [8.49, 4.71, 10.17], "Si75": [4.24, 4.56, 6.29], "Si76": [7.34, 8.14, 6.09], "Si77": [5.95, 3.99, 4.05], "Si78": [0.45, 7.12, 0.78], "Si79": [3.76, 2.05, 8.1], "Si80": [3.02, 5.13, 3.75], "Si81": [7.46, 0.29, 4.84], "Si82": [9.49, 7.61, 9.65], "Si83": [1.08, 3.31, 3.5], "Si84": [1.27, 9.93, 10.63], "Si85": [4.96, 1.43, 6.0], "Si86": [6.85, 9.4, 3.58], "Si87": [3.91, 3.59, 10.72], "Si88": [3.82, 10.33, 7.02], "Si89": [7.53, 2.85, 6.39], "Si90": [4.01, 2.37, 2.79], "Si91": [1.83, 7.37, 9.63], "Si92": [4.12, 6.09, 8.93], "Si93": [8.19, 5.49, 5.26], "Si94": [9.91, 10.19, 8.44], "Si95": [7.82, 0.76, 1.75], "Si96": [9.74, 8.76, 4.12], "Si97": [0.96, 9.08, 2.88], "Si98": [5.79, 8.5, 8.45], "Si99": [8.3, 4.97, 2.28], "Si100": [8.69, 7.56, 1.66], "Si101": [5.88, 3.93, 8.82], "Si102": [3.5, 6.02, 0.91], "Si103": [1.57, 5.78, 7.13], "Si104": [6.31, 3.32, 1.07], "Si105": [1.55, 1.88, 10.25], "Si106": [3.93, 7.98, 2.88], "Si107": [10.0, 7.32, 6.88], "Si108": [7.79, 9.88, 10.4], "Si109": [1.26, 0.34, 7.84], "Si110": [10.73, 6.05, 3.49], "F111": [1.28, 10.1, 5.32]}}, "gap_in_hse06_ev": 4.78, "gap_in_r2scan_ev": 3.81, "levels": [{"charges": "0/−1", "above_valence_edge_in_hse06_ev": 0.68, "below_conduction_edge_in_hse06_ev": 4.09, "above_valence_edge_in_r2scan_ev": 0.16, "notes_on_hse06": ["Here a carrier lies mainly on the film's atoms beyond the defect's first neighbours at charge 0, in a trap that the film has anyway or that the defect made."]}], "states_in_hse06": [{"charge": "0", "unpaired_electrons": 1, "carriers": "some trapped elsewhere in the film", "lowest_of_the_charges_tried_at_fermi_levels": "below 0.68 eV", "formation_energy_in_hse06_ev": -2.01, "formation_energy_in_r2scan_ev": -2.32, "bonds_of_the_added_F": "Si at 1.66 Å", "atoms_with_most_spin": [{"atom": "N1", "spin": 0.69, "from_the_added_atom_angstrom": 5.2, "bonds": "Si at 1.68, Si at 1.71 Å"}, {"atom": "N23", "spin": 0.17, "from_the_added_atom_angstrom": 5.3, "bonds": "Si at 1.75, Si at 1.76, Si at 1.84 Å"}], "other_minima": [{"uncorrected_energy_over_this_in_hse06_ev": 0.84, "unpaired_electrons": 1, "carriers": "on or beside the defect"}], "unpaired_electrons_tried_in_either_method": [1], "starts": {"HSE06": 3, "r²SCAN": 22}, "largest_force_ev_per_angstrom": 0.019, "relaxed_positions_of_atoms_that_moved_over_0.15_angstrom": {"N17": [0.46, 8.8, 1.13], "N23": [9.58, 8.44, 8.13], "N24": [2.63, 9.27, 2.62], "N38": [4.35, 11.12, 5.48], "N39": [3.67, 0.59, 2.63], "Si73": [3.89, 10.29, 4.07], "Si76": [7.47, 8.19, 6.03], "F111": [2.89, 9.35, 5.01]}}, {"charge": "−1", "unpaired_electrons": 0, "lowest_of_the_charges_tried_at_fermi_levels": "above 0.68 eV", "formation_energy_in_hse06_ev": -1.32, "formation_energy_in_r2scan_ev": -2.16, "correction_included_in_hse06_ev": 0.2, "bonds_of_the_added_F": "Si at 1.65 Å", "unpaired_electrons_tried_in_either_method": [0], "starts": {"HSE06": 1, "r²SCAN": 12}, "largest_force_ev_per_angstrom": 0.011, "relaxed_positions_of_atoms_that_moved_over_0.15_angstrom": {"N17": [0.42, 8.8, 1.12], "N24": [2.6, 9.23, 2.57], "N38": [4.36, 11.12, 5.52], "N39": [3.67, 0.58, 2.64], "Si73": [3.92, 10.32, 4.11], "Si85": [5.07, 1.47, 6.13], "F111": [2.85, 9.41, 4.96]}}]}